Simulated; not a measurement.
{"formula": "Au7Al3", "space_group": "P6_3mc", "property": "optical response and colour of a metal", "method": {"name": "r²SCAN", "program": "dft", "known_error": "In our tests on 21 metals, its reflectance near 633 nm missed the measured one by 4 percentage points in the median, but by 19 to 28 in copper, TiN and AuAl₂, and in an earlier test by 38 in VN."}, "notes": ["The spectrum is that of independent particles, without local fields or spin–orbit coupling. The free electrons' damping isn't calculated, but taken as 0.1 eV. The transitions between bands are smeared by 0.1 eV, and their lifetimes, which would smooth peaks and dips, are left out.", "A reflectance is a flat surface's at normal incidence, and the colour is that of its mirror reflection in daylight. They and ε are means over polarisations. The film is free-standing and has that mean ε, and the sunlight is AM1.5G. The sphere is far smaller than the wavelength, and a value for a range is a mean over photon energy.", "r²SCAN puts the filled d bands of Au too high, so any transitions from them begin too low, in a true metal by some tenths of an eV.", "The lowest plasmon is taken as the first energy at which ε₁ rises through zero with an ε₂ under 2, or under 5 if that zero is sharp."], "structure": {"cell": {"a": 8.333, "c": 5.873}, "sites": [["Au", "2b", "1/3", "2/3", 0], ["Au", "6c", 0.1114, 0.8886, 0.3144], ["Au", "6c", 0.4669, 0.5331, 0.362], ["Al", "6c", 0.2058, 0.7942, 0.6925]], "relaxed_in": "r²SCAN", "starting_structure": "a calculated one from the Alexandria database"}, "values": {"unscreened_plasma_energy_of_free_electrons_eV": 4.98, "least_unscreened_plasma_energy_over_polarisations_eV": 4.44, "polarisation_of_plasmon_and_onset": "across c", "lowest_plasmon_eV": null, "interband_onset_eV": null, "reflectance_percent": {"450 nm": 65, "550 nm": 64, "633 nm": 66, "650 nm": 67}, "permittivity_at_633_nm": {"ε1": -12, "ε2": 20}, "interband_ε2": {"0.5 eV": 102, "0.75 eV": 61, "1 eV": 48, "1.25 eV": 39, "1.5 eV": 32, "2 eV": 20, "3 eV": 11, "5 eV": 4.6}, "plasmonic_quality_−ε1/ε2_at_633_nm": 0.57, "colour_CIELAB": {"L*": 84, "a*": 1, "b*": 0, "C*": 1}, "sunlight_absorbed_by_an_opaque_piece_percent": 29, "daylight_through_a_10_nm_film_percent": 21, "width_of_hyperbolic_range_eV": 0.0, "absorption_of_a_small_sphere_in_water_um2_per_um3": {"400 to 700 nm": 15, "700 to 1350 nm": 3.5}, "mean_interband_ε2_from_800_to_2500_nm": 51}, "ground_state": {"method": "r²SCAN", "program": "dft", "energy_above_hull_meV_per_atom": 21, "magnetic_order": "none"}, "notes_on_the_results": {"notes": ["The free electrons' plasma energy is 4.98 eV (5.2 across c and 4.4 along c). The plasmon is given for light polarised across c, where the crystal conducts best. That polarisation's ε₁ first rises through zero at 9.66 eV, but with an ε₂ of 2.5 that is too damped to count as a plasmon. With such a loss a zero counts only if its width is under a fifth of its energy, and this one's width is 7.80 eV. That polarisation has no plasmon up to 21 eV.", "For light polarised across c, the ε₂ of the transitions between bands is already over 1 at 0.3 eV, the lowest energy that is looked at, so no onset is given.", "At 633 nm, depending on the polarisation, it reflects 63% across c and 73% along c, a contrast of 9 points by the unrounded values.", "The absorption of a small sphere of it in water has no strong, clear peak between 0.5 and 5 eV, but rises to 102 μm² per μm³ by 5 eV. The sphere's plasmon needs ε₁ near −3.5 and a small ε₂.", "From 7.72 eV to 8 eV, the highest that is looked at, ε₁ is negative for one polarisation and positive for another. But to count as hyperbolic it has to be larger in size than ε₂ in both, and no such range is 0.05 eV wide. Within that stretch it comes nearest at 7.88 eV, where ε is −0.36 + 3.2i across c and 0.11 + 3.2i along c."]}, "run_times": {"this_property": ["r²SCAN single point with independent-particle optics (20 atoms, 216 k-points, 248 bands, k·p interpolation between the k-points): 7.1 min on 4 vCPUs (Intel Xeon)."]}}